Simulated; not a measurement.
{"step": "N(CH3)2* → CH3NCH2* + H*", "face": "hexagonal MoSi₂(10-11)", "about": "Part of a network of reactions for the thermal atomic layer deposition of MoSi2 on itself. The slab was cut from the crystal at rev-vdW-DF2's lattice (a = 4.612, c = 6.600 Å), and is 6.8 Å thick, with its lowest 45% of atoms held and Si outermost. In rev-vdW-DF2 it had the lowest surface energy, by only 0.7%, of 24 endings of 6 low-index faces that aren't polar, each in its smallest cell, at chemical potentials midway between those of the film's equilibria with its two neighbouring solids. In rev-vdW-DF2's tests of this slab with Cl, CO and an adatom, a finer k-mesh than the energies' moved an energy of adsorption by up to 0.02 eV (1.5%), a wider cell (where the site was the same) by 0.02 eV (1.3%), and more held layers by 0.03 eV (2.0%), where the percentages are of those energies' mean size. The solid MoSi2 of a cycle's reactions is the usual form, against which this one's static energy is +0.028 eV an atom in rev-vdW-DF2. The film is taken to be this form of the crystal, though it may grow in another, or be amorphous.", "method": "Plane-wave PAW DFT in our DFT code. rev-vdW-DF2 made the structures and vibrations, from starts that learned potentials proposed, and r²SCAN+rVV10, optB88-vdW and RPBE are single points on those structures. optB88-vdW is close kin to rev-vdW-DF2, so their agreement shows little, and RPBE has no dispersion, so it binds large fragments too weakly. A star marks what is adsorbed. Each fragment is alone in its cell on a clean face, where a film that grows is crowded and rough. Energies are electronic, with no zero-point energy unless they say so. The slab is Mo18Si42, with its lowest 27 atoms held, in a cell of 1.07 nm² by 22.5 Å, with a dipole correction. Its k-mesh is 2×2 shifted for structures and 3×3 for energies, which are extrapolated from a Gaussian smearing of 0.2 eV. Each energy had a search for lower electronic states. rev-vdW-DF2's also tested for a magnet, and the other methods have spin only where it found one. Wavenumbers are with the slab held still, so by the reduced mass the stretch of a bond to one of its atoms is too low, by up to about half where that atom is much the lighter. Reactants and products are each at their lowest found, and apart, from runs that aren't among those timed here. Atoms count as bonded within 1.22 times the sum of their covalent radii plus 0.1 Å, and hollows of different stacking aren't told apart.", "search": "The learned potential PET-MAD began 18 scans and 40 guesses with the bonds half made, and refined the lowest, which it also tried at 24 other places. Another learned potential climbed from 32 copies of the lowest tops. DFT tried 3 of the lowest paths, and a lower one may exist. Moves between sites and conformers are taken to be faster than the step. One calculator jumped between all these structures, which is the likely cause of any warning on its trajectory's energy.", "known_errors": ["Against 15 barriers of small molecules on Ru, Rh, Ir and NiAl, derived from measurements (three are those of functionals that match molecular beams, one of them RPBE), the mean absolute error was 0.41 eV (46% of the mean size) in rev-vdW-DF2, 0.50 (55%) in r²SCAN+rVV10, 0.35 (39%) in optB88-vdW and 0.16 (18%) in RPBE. On average rev-vdW-DF2 put the 7 from the gas 0.56 eV (77%) too low, the 5 splittings on the surface 0.29 eV (31%) too low and the 3 recombinations 0.28 eV (22%) too high. In rev-vdW-DF2, 29 differences between them of over 0.2 eV (0.87 on average) were 58% off, and 86% had the right sign. So rev-vdW-DF2 missed our pass mark (0.2 eV and 25%, with differences under 50% off and 85% right in sign). RPBE met it. Trends between faces are barely tested. No measured case had a halogen, a precursor or a large ligand, or was on Mo or a silicide.", "A random 162 steps were searched again on PET-MAD alone, about three times as hard and from another seed. In rev-vdW-DF2 its top was over 0.1 eV lower (about 14% of a typical barrier) in 24, and that much higher in 11. Only 10 of the lower ones were converged saddles that lead to the products, and those were at most 0.5 eV lower.", "As a test of the program alone, VASP made r²SCAN+rVV10 single points on the same structures for 1099 steps of smaller fragments without spin. Its barriers differed from our DFT code's by a mean 0.004 eV (0.6% of their mean size), and by at most 0.03."], "outcome": "The top is a saddle that was converged on DFT's forces, with a negative curvature along its mode. DFT relaxations from its two sides gave the structures before and after it. Those could stop at 0.05 eV/Å, so either may be a shelf and no true minimum.", "top_above_the_reactants_eV": {"rev-vdW-DF2": 1.08, "r²SCAN+rVV10": 1.1, "optB88-vdW": 1.04, "RPBE": 1.12, "range": "0.08 eV, 7% of their mean size (0.06 eV without RPBE)"}, "reaction_energy_eV": {"rev-vdW-DF2": -0.11, "r²SCAN+rVV10": -0.21, "optB88-vdW": -0.16, "RPBE": 0.12, "range": "0.33 eV, 220% of their mean size (0.10 eV without RPBE)", "signs": "differ, but only by RPBE's"}, "rates": {"about": "By transition-state theory, at kT/h over the highest in free energy of the top and the two sides, with no tunnelling, diffusion or count of equivalent paths. Where two fragments meet, a constant is per site, and is to be multiplied by both coverages. The adsorbate's atoms vibrate harmonically on a rigid slab, with imaginary modes and those under 50 cm⁻¹ raised to that, which understates the entropy of what is loosely bound.", "°C": [200, 300, 400], "forward": {"rev-vdW-DF2_zero_point_change_to_the_top_eV": -0.17, "rev-vdW-DF2_prefactor_over_the_top_at_300_°C_per_s": "7.0e+12", "log10_rate_constant_per_s": {"rev-vdW-DF2": [3.0, 4.8, 6.0], "r²SCAN+rVV10": [2.9, 4.7, 6.0], "optB88-vdW": [3.5, 5.2, 6.4], "RPBE": [2.7, 4.5, 5.8], "range": [0.8, 0.7, 0.6], "range_without_RPBE": [0.6, 0.5, 0.4]}}, "backward": {"rev-vdW-DF2_zero_point_change_to_the_top_eV": -0.04, "rev-vdW-DF2_prefactor_over_the_top_at_300_°C_per_s": "4.0e+13", "log10_rate_constant_per_s": {"rev-vdW-DF2": [1.2, 3.5, 5.0], "r²SCAN+rVV10": [0.0, 2.4, 4.2], "optB88-vdW": [1.2, 3.4, 5.0], "RPBE": [3.4, 5.2, 6.5], "range": [3.4, 2.8, 2.3], "range_without_RPBE": [1.2, 1.1, 0.8]}}}, "in_rev-vdW-DF2": {"apart": {"N(CH3)2*": "N to 2 Si", "CH3NCH2*": "C to 1 Si; N to 1 Mo and 1 Si", "H*": "H to 1 Mo and 1 Si"}, "along_the_path": {"before": {"eV_against_the_top_on_the_structures_mesh": -0.72, "parting_C6–H8_Å": 1.11, "bonded": "N to 1 Si"}, "top": {"eV_against_the_top_on_the_structures_mesh": 0.0, "parting_C6–H8_Å": 1.63, "bonded": "N to 1 Si; H to 1 Si"}, "after": {"eV_against_the_top_on_the_structures_mesh": -0.42, "parting_C6–H8_Å": 2.95, "bonded": "N to 1 Si; H to 1 Mo and 1 Si"}}, "at_the_top": {"bonds_to_the_slab_Å": {"N5–Si(s)": [1.85], "H8–Si(s)": [1.65]}, "own_bonds_Å": {"C1–H2": 1.1, "C1–H3": 1.1, "C1–H4": 1.1, "C1–N5": 1.47, "N5–C6": 1.33, "C6–H7": 1.09, "C6–H9": 1.09}, "bader_charge_e": -0.77, "bader_charges_e": {"C1": 0.3, "H2": 0.03, "H3": 0.02, "H4": 0.04, "N5": -1.39, "C6": 0.49, "H7": 0.06, "H8": -0.4, "H9": 0.08}, "work_function_eV": {"clean": 5.07, "with_it": 4.15}, "largest_move_of_a_slab_atom_Å": 0.75, "wavenumbers_cm-1": "578i 99 110 144 234 268 312 469 487 547 888 919 996 1076 1085 1228 1280 1390 1397 1426 1429 1501 2927 2995 2997 3026 3102", "structure_Å": "C1 0.00 0.00 2.21; H2 -0.90 0.59 2.45; H3 0.55 -0.25 3.13; H4 -0.32 -0.93 1.72; N5 0.89 0.75 1.30; C6 1.28 1.95 1.72; H7 1.13 2.22 2.77; H8 0.16 2.99 1.14; H9 2.09 2.44 1.16; Si(s) 0.86 0.36 -0.50; Si(s) -1.16 2.96 0.16"}}, "run_times": ["a search for a fragment's poses with the learned potential PET-MAD (69 atoms): 532 s on 16 vCPUs (Intel Xeon).", "a search for a step's saddles with the learned potential PET-MAD (69 atoms): 962 s on 16 vCPUs (AMD EPYC).", "rev-vdW-DF2 search for a saddle and its ends in our DFT code, with the learned potential PET-MAD choosing the steps (69 atoms): 653 s on 16 vCPUs (AMD EPYC).", "rev-vdW-DF2 relaxation of a slab in our DFT code (60 atoms): 35 s on 16 vCPUs (Intel Xeon).", "rev-vdW-DF2 single point on a slab in our DFT code, with a search for lower electronic states, 3 runs (60 to 69 atoms): 17 to 290 s each on 16 vCPUs (AMD EPYC, Intel Xeon).", "r²SCAN+rVV10 single point on a slab in our DFT code, with a search for lower electronic states, 2 runs (60 to 69 atoms): 61 to 67 s each on 16 vCPUs (AMD EPYC).", "optB88-vdW single point on a slab in our DFT code, with a search for lower electronic states, 2 runs (60 to 69 atoms): 28 to 101 s each on 16 vCPUs (AMD EPYC, Intel Xeon).", "RPBE single point on a slab in our DFT code, with a search for lower electronic states, 2 runs (60 to 69 atoms): 26 to 34 s each on 16 vCPUs (Intel Xeon).", "searches for saddles and their ends with a learned potential, and not DFT (69 atoms): 16 s on one shared H100.", "rev-vdW-DF2 force constants of an adsorbate by finite differences in our DFT code, 2 runs (69 atoms): 221 to 321 s each on 16 vCPUs (AMD EPYC)."]}